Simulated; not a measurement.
{"formula": "TlSnVBr6", "space_group": "P312", "property": "magnetic ordering temperature, exchange couplings and magnons", "method": {"name": "r²SCAN+U+rVV10 (U = 1 eV on V) fit to collinear orders' energies, with a classical Monte Carlo", "program": "The DFT code and UppASD 6.0.2", "known_error": "On oxides and fluorides with a U it was mostly too low, and came within a quarter of the measured ordering temperature for 7 of 9 in our first test but only 1 of 11 in a second, where it gave 0.1 to 2 times the measured one, and it was far too high for a ferromagnetic iodide."}, "notes": ["The couplings are from the energies of collinear orders, with the relaxed crystal held. 10 runs were made, in cells of up to 36 atoms. The k-meshes have 16 to 48 points.", "The Curie–Weiss temperature is much rougher than an ordering temperature, and can have the wrong sign where couplings compete.", "A coupling's neighbours are the number of such pairs that an atom of its first site has, on average.", "With the same couplings, quantum spins S would have mean-field and Curie–Weiss temperatures (S + 1)/S times as large as these classical ones.", "With a U the couplings and magnons may still be too strong. Classical spins order too low, which can hide that in the temperature.", "The values leave out spin–orbit coupling.", "The remaining notes are on the crystal's structure and ground state.", "In our tests on five chlorides and bromides, the gap in r²SCAN with a U was up to 1.5 eV too narrow.", "r²SCAN+U+rVV10 can choose the wrong magnetic order, or give one to a crystal that really has none."], "caution": "Some of these results are doubtful; see the notes after them.", "structure": {"cell": {"a": 7.047, "c": 6.931}, "sites": [["Tl", "1a", 0, 0, 0], ["Sn", "1d", "1/3", "2/3", 0.5], ["V", "1f", "2/3", "1/3", 0.5], ["Br", "6l", 0.3789, 0.022, 0.7211]], "relaxed_in": "r²SCAN+U+rVV10 (U = 1 eV on V)", "starting_structure": "a calculated one from the Alexandria database"}, "values": {"neel_temperature_K": 247, "mean_field_temperature_K": 501, "curie_weiss_temperature_K": 501, "model_keeps_the_order": true, "magnon_bandwidth_meV": 194, "mean_spins_with_what_they_induce_μB": {"V": 2.0}, "chief_couplings": [{"pair": "V–V", "distance_Å": 7.05, "neighbours": 6, "J_meV": 21.6}]}, "ground_state": {"method": "r²SCAN+U+rVV10", "program": "dft", "energy_above_hull_meV_per_atom": 66, "magnetic_order": "antiferromagnetic"}, "notes_on_the_results": {"notes": ["They are fitted to E = −Σ J e·e over pairs of unit vectors, so a positive J favours parallel spins. There are 2 couplings, out to 7.0 Å, which take in those of longer bonds. Of the couplings, 1 is too small to tell from none, and taken as none. The fit misses the energies by 1.1 meV per spin, where those energies span 88 meV per spin. So large a misfit could hide weak couplings that matter, so the results are rough.", "All of one atom's couplings add up to: V +129 meV.", "In the model this order is stable against every small turn, so no spiral, canting or other order lies lower.", "In one direction its order has next to no stiffness, since its layers or chains are hardly coupled or since couplings cancel, and a lone layer or chain of such spins never quite orders. So the Monte Carlo's figure is only an estimate: the temperature at which the order spreads across the finite sample that was simulated, or across one of its layers. Whether and where the real crystal orders would depend on its anisotropy and on quantum fluctuations, which are left out.", "The magnons are from linear spin-wave theory without anisotropy, and a softer mode lies below the long waves, so no speed is given for them."]}, "run_times": {"this_property": ["r²SCAN+U+rVV10 single point, 10 runs (spin-polarised): from 7 s (18 atoms, 32 k-points) to 64 s (36 atoms, 18 k-points) on 16 vCPUs, summing to 4.6 min.", "UppASD, classical Heisenberg Monte Carlo temperature scan with the model's ground state and spin waves (2 spins and 6 couplings per cell, supercells of some thousands of spins): 34 s on 16 vCPUs (AMD EPYC).", "Together these used 83 vCPU-minutes."]}}